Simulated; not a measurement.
{"formula": "Sr2Pd6SiSb", "space_group": "C2/m", "property": "orbital make-up of the electronic states", "method": {"name": "r²SCAN, with Löwdin's projections of the states", "program": "our DFT code", "known_error": "In our tests on 61 crystals, our DFT code and VASP agreed within 0.05 eV on a centre and 1 point on a share nine times in ten, but another choice of orbitals often changes a share by 10 to 60% of itself, and typically moves a centre by 0.1 eV, or by 0.3 for an early metal's d and 0.7 for a metal's p."}, "notes": ["Our DFT code projects the states on free atoms' orbitals, made orthogonal by Löwdin's method, and our own script averages over energy, so counts and shares are approximate.", "A shell's centre is the mean energy of the middle 80% of its filled states, over all its element's atoms, and its marks are the means around their 10% and 90% points. Its count includes its share of the bonds, so a formally empty shell has one too.", "Energies are from the Fermi level, and states are counted down to −12 eV, or −17 for Si 3p, Sb 5s and Sb 5p. A shell may have gaps between its marks, so its centre is a mean and needn't be a level. Weight in a distant band can pull a mark far out, and the centre too.", "Densities of states are of both spins, and are converged to about 5%, except beside narrow peaks and in dips. Those at the Fermi level are averaged over about 0.1 eV, so beside a steep edge they take in its tail.", "The rest of the states lies in shells that aren't named, such as most elements' outer s, or in no orbital, as between the atoms. Most metals' empty p shells aren't projected on, so their neighbours' counts and shares take in part of that weight.", "The empty d shell of Sr is projected on for the shares, and not for the counts.", "The d shell of Sr is wide enough to take in part of the neighbours' states, so its weight at the Fermi level can be too high.", "These states are calculated without spin–orbit coupling, which would split Sb 5p."], "values": {"filled_shells": {"Pd 4d": {"electrons_per_atom": 9.5, "centre_eV": -2.89, "lower_mark_eV": -4.6, "upper_mark_eV": -1.5}, "Si 3p": {"electrons_per_atom": 2.9, "centre_eV": -3.48, "lower_mark_eV": -5.7, "upper_mark_eV": -0.5}, "Sb 5s": {"electrons_per_atom": 1.6, "centre_eV": -10.15, "lower_mark_eV": -10.6, "upper_mark_eV": -5.1}, "Sb 5p": {"electrons_per_atom": 3.8, "centre_eV": -3.32, "lower_mark_eV": -5.7, "upper_mark_eV": -0.5}}, "states_at_the_fermi_level_per_eV_per_atom": 0.41, "mean_states_per_eV_per_atom_in_ranges_from_the_fermi_level": {"−1.5 to 0 eV": 0.52, "−0.3 to 0 eV": 0.45, "0 to 0.3 eV": 0.36, "0 to 1.5 eV": 0.32}, "shares_at_the_fermi_level_percent": {"Pd 4d": 39, "Sb 5p": 18, "Si 3p": 14, "Sr 4d": 10, "Sb 5s": 1, "the rest": 19}, "states_at_the_fermi_level_per_eV_per_atom_of_its_element": {"Sr 4d": 0.2, "Pd 4d": 0.27, "Si 3p": 0.59, "Sb 5s": 0.029, "Sb 5p": 0.74}}, "structure": {"cell": {"a": 11.831, "b": 5.691, "c": 8.221, "beta": 128.78}, "sites": [["Sr", "4i", 0.2477, 0, 0.711], ["Pd", "4i", 0.2439, 0, 0.1222], ["Pd", "8j", 0.0227, 0.2459, 0.7881], ["Si", "2a", 0, 0, 0], ["Sb", "2d", 0, 0.5, 0.5]], "relaxed_in": "r²SCAN", "starting_structure": "a calculated one from the Alexandria database"}, "ground_state": {"method": "r²SCAN", "program": "our DFT code", "energy_above_hull_meV_per_atom": 79, "magnetic_order": "none"}, "notes_on_the_results": {"notes": ["Within 1.5 eV of the Fermi level the density of states, per eV and atom and averaged over about 0.1 eV, is highest (1.08) at the lower end of that range. Within 1.5 eV of the Fermi level it is lowest (0.25) at −0.65 eV."]}, "run_times": {"this_property": ["Our DFT code, r²SCAN single point with density of states, 2 runs (10 atoms, 8×8×8 k-mesh, 14×14×14 k-mesh for the density of states): 1.9 to 2.3 min each on 16 vCPUs (Intel Xeon).", "Of these, the runs added for the analysis of the shells (methods run: r²SCAN) used 30 vCPU-minutes.", "Of these, the runs added for the analysis of the Fermi level (methods run: r²SCAN) used 37 vCPU-minutes.", "A calculation may also rest on runs that weren't added for it."]}}